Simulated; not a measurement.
{"formula": "KZnBP2O8", "space_group": "C2/c", "property": "band gap under pressure", "method": {"name": "r²SCAN, from cells of slightly less and more volume with the shape and atoms relaxed, at 0 K", "program": "dft", "known_error": "In our tests of r²SCAN on nine mostly stiff crystals without moments, the gap's dE/d ln V was on average 1.0 eV from the measured one and its dE/dP 7 meV per GPa, though a soft crystal's error per GPa can be many times that."}, "notes": ["The remaining notes are on the crystal's structure and ground state.", "The gap in r²SCAN is typically 20 to 30% too narrow, by our tests."], "structure": {"cell": {"a": 12.571, "b": 12.775, "c": 8.442, "beta": 91.24}, "sites": [["K", "4e", 0, 0.0332, 0.25], ["K", "4e", 0, 0.4035, 0.25], ["Zn", "8f", 0.1251, 0.1885, 0.5627], ["B", "8f", 0.1841, 0.3903, 0.9256], ["P", "8f", 0.1298, 0.1802, 0.9394], ["P", "8f", 0.1913, 0.418, 0.5918], ["O", "8f", 0.0194, 0.135, 0.9631], ["O", "8f", 0.1246, 0.2987, 0.9819], ["O", "8f", 0.1356, 0.332, 0.4957], ["O", "8f", 0.1483, 0.4752, 0.0294], ["O", "8f", 0.1501, 0.4171, 0.7637], ["O", "8f", 0.1737, 0.1618, 0.7766], ["O", "8f", 0.1886, 0.0902, 0.4151], ["O", "8f", 0.2015, 0.1257, 0.0677]], "relaxed_in": "r²SCAN", "starting_structure": "a measured one from the Crystallography Open Database"}, "values": {"gap_slope_with_pressure_meV_per_GPa": 73.8, "gap_slope_with_log_volume_eV": -2.84, "least_direct_gap_slope_with_log_volume_eV": -2.92, "hydrostatic_bulk_modulus_GPa": 38.5}, "ground_state": {"method": "r²SCAN", "program": "dft", "energy_above_hull_meV_per_atom": 0, "band_gap_eV": 5.56, "magnetic_order": "none"}, "notes_on_the_results": {"notes": ["With 2% less and more volume (steps of 0.02 in ln V), and the shape and atoms relaxed, the pressure changes by +0.79 and −0.75 GPa, which is a bulk modulus of 38.5 GPa. Each 1% of volume changes a by 0.59%, b by 0.29% and c by 0.12%, and the angles too.", "The r²SCAN gap changes by +56 meV when squeezed and by −57 meV when stretched, so dE/d ln V is −2.84 eV and dE/dP is 73.8 meV per GPa.", "The least direct gap changes by +58 meV when squeezed and by −59 meV when stretched, so its dE/d ln V is −2.92 eV and its dE/dP is 75.8 meV per GPa."]}, "run_times": {"this_property": ["r²SCAN relaxation in a fixed cell, 7 runs (52 atoms, 54 k-points): from 29 s (6 steps) to 89 s (7 steps) on 16 vCPUs, summing to 5.9 min.", "r²SCAN single point with band energies, 3 runs (52 atoms, 16 k-points, bands at 41 k-points): 13 to 18 s each on 16 vCPUs (AMD EPYC), summing to 48 s.", "Together these used 1.8 vCPU-hours."]}}